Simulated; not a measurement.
{"formula": "Fe3Pt4Ag", "space_group": "P4/mmm", "property": "orbital make-up of the electronic states", "method": {"name": "r²SCAN, with Löwdin's projections of the states", "program": "our DFT code", "known_error": "In our tests on 61 crystals, our DFT code and VASP agreed within 0.05 eV on a centre and 1 point on a share nine times in ten, but another choice of orbitals often changes a share by 10 to 60% of itself, and typically moves a centre by 0.1 eV, or by 0.3 for an early metal's d and 0.7 for a metal's p."}, "notes": ["Our DFT code projects the states on free atoms' orbitals, made orthogonal by Löwdin's method, and our own script averages over energy, so counts and shares are approximate.", "A shell's centre is the mean energy of the middle 80% of its filled states, over all its element's atoms, and its marks are the means around their 10% and 90% points. Its count includes its share of the bonds, so a formally empty shell has one too.", "Energies are from the Fermi level, and states are counted down to −12 eV. A shell may have gaps between its marks, so its centre is a mean and needn't be a level. Weight in a distant band can pull a mark far out, and the centre too.", "Densities of states are of both spins, and are converged to about 5%, except beside narrow peaks and in dips. Those at the Fermi level are averaged over about 0.1 eV, so beside a steep edge they take in its tail.", "The rest of the states lies in shells that aren't named, such as most elements' outer s, or in no orbital, as between the atoms. Most metals' empty p shells aren't projected on, so their neighbours' counts and shares take in part of that weight.", "These states are calculated without spin–orbit coupling, which would split Pt 5d.", "The remaining notes are on the crystal's structure and ground state.", "r²SCAN puts the magnetic metals Cr, Fe and Co too low in energy beside many of their compounds, so one that has been made can seem unstable, most of all where that element is among its competing phases.", "r²SCAN can give a metal moments that are too large, or that the real one lacks, and can choose the wrong order."], "values": {"filled_shells": {"Fe 3d": {"electrons_per_atom": 6.5, "centre_eV": -3.41, "lower_mark_eV": -5.6, "upper_mark_eV": -0.7}, "Pt 5d": {"electrons_per_atom": 9.1, "centre_eV": -3.51, "lower_mark_eV": -5.9, "upper_mark_eV": -1.2}, "Ag 4d": {"electrons_per_atom": 9.8, "centre_eV": -4.49, "lower_mark_eV": -6.0, "upper_mark_eV": -2.5}}, "states_at_the_fermi_level_per_eV_per_atom": 0.61, "mean_states_per_eV_per_atom_in_ranges_from_the_fermi_level": {"−1.5 to 0 eV": 0.88, "−0.3 to 0 eV": 0.73, "0 to 0.3 eV": 0.52, "0 to 1.5 eV": 0.71}, "shares_at_the_fermi_level_percent": {"Fe 3d": 56, "Pt 5d": 22, "Ag 4d": 2, "the rest": 21}, "states_at_the_fermi_level_per_eV_per_atom_of_its_element": {"Fe 3d": 0.91, "Pt 5d": 0.27, "Ag 4d": 0.083}}, "structure": {"cell": {"a": 2.761, "c": 15.198}, "sites": [["Fe", "1a", 0, 0, 0], ["Fe", "2g", 0, 0, 0.2423], ["Pt", "2h", 0.5, 0.5, 0.1206], ["Pt", "2h", 0.5, 0.5, 0.3587], ["Ag", "1b", 0, 0, 0.5]], "relaxed_in": "r²SCAN", "starting_structure": "a calculated one, made by putting other elements into a structure from the Materials Project or the Crystallography Open Database and relaxing it with the learned potential PET-OMat"}, "ground_state": {"method": "r²SCAN", "program": "our DFT code", "energy_above_hull_meV_per_atom": 13, "magnetic_order": "ferromagnetic"}, "notes_on_the_results": {"notes": ["Within 1.5 eV of the Fermi level the density of states, per eV and atom and averaged over about 0.1 eV, is highest (1.26) at −1.20 eV. Within 1.5 eV of the Fermi level it is lowest (0.46) at +0.35 eV."]}, "run_times": {"this_property": ["Our DFT code, r²SCAN single point with density of states (8 atoms, 507 k-points, 2,880-point k-mesh for the density of states, spin-polarised): 38 s on 16 vCPUs (AMD EPYC)."]}}